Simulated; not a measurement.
{"formula": "BaAg2SiSe2S2", "space_group": "C2", "property": "second-order optical susceptibility", "method": {"name": "r²SCAN perturbation theory to third order, for the electrons at low frequency with the ions held, on the structure from r²SCAN+rVV10", "program": "The DFT code, with our own scripts for the figures over directions", "known_error": "In our tests on CdTe, ZnGeP₂, GaAs and ZnO, whose gaps in r²SCAN are under 1.5 eV, the largest entries were 1.2, 1.2, 1.35 and 3.2 times those measured with infrared light (ZnO's by Zu et al., arXiv:2304.14532), and a smaller entry was far rougher."}, "notes": ["The response has local fields but no excitons, and keeps r²SCAN's own gap, which is about 1.1 eV on its k-mesh, though a mesh can miss the band edges.", "d is half of χ⁽²⁾, in Voigt's notation with x along a, y along b and z normal to both. Symmetry, and Kleinman's at low frequency, gives the entries that aren't listed, and all change sign in the inverted crystal.", "A powder's d is Kurtz and Perry's root mean square over orientations, which ignores phase matching. The largest d is a size, without its sign.", "The remaining notes are on the crystal's structure and ground state.", "r²SCAN+rVV10 puts Cu's and Ag's filled d levels too high, so such a compound's gap is typically 0.6 to 1.1 eV too narrow, and can close."], "values": {"powder_d_pm_per_V": 6.05, "largest_d_with_pump_and_harmonic_polarised_alike_pm_per_V": 9.9, "light_polarised_for_that_d": "at θ = 84° from z and φ = 142° from x", "d_pm_per_V": {"d16": -7.79, "d23": 5.23, "d22": -2.95, "d14": 1.8}, "refractive_indices_for_light_polarised": {"along b": 2.383, "at θ = 53° from z and φ = 0° from x": 2.495, "at θ = 37° from z and φ = 180° from x": 2.568}, "miller_ratio_pm_per_V": 0.044}, "structure": {"cell": {"a": 9.661, "b": 8.041, "c": 6.851, "beta": 133.25}, "sites": [["Ag", "2a", 0, 0, 0], ["Ag", "2a", 0, 0.3857, 0], ["Ba", "2b", 0, 0.6792, 0.5], ["Si", "2b", 0, 0.1685, 0.5], ["Se", "4c", 0.1927, 0.3303, 0.8757], ["S", "4c", 0.18, 0.0226, 0.4933]], "relaxed_in": "r²SCAN+rVV10", "starting_structure": "a calculated one from the Open Quantum Materials Database"}, "ground_state": {"method": "r²SCAN+rVV10", "program": "dft", "energy_above_hull_meV_per_atom": 12, "magnetic_order": "none"}, "notes_on_the_results": {"notes": ["Miller's ratio is the powder's d over the cube of the mean linear susceptibility. The run bounds its own numerical error at 0.02 pm/V in an entry of d."]}, "run_times": {"this_property": ["r²SCAN DFPT Raman tensors and χ⁽²⁾ with their ground state (8 atoms, 4×4×4 k-mesh, 294-point k-mesh for the density and further k-points of its own for the field's response): 3.3 min on 16 vCPUs (AMD EPYC)."]}}